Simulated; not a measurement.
{"formula": "Mg5In", "space_group": "P-62m", "property": "orbital make-up of the electronic states", "method": {"name": "r²SCAN, with Löwdin's projections of the states", "program": "our DFT code", "known_error": "In our tests on 61 crystals, our DFT code and VASP agreed within 0.05 eV on a centre and 1 point on a share nine times in ten, but another choice of orbitals often changes a share by 10 to 60% of itself, and typically moves a centre by 0.1 eV, or by 0.3 for an early metal's d and 0.7 for a metal's p."}, "notes": ["Our DFT code projects the states on free atoms' orbitals, made orthogonal by Löwdin's method, and our own script averages over energy, so counts and shares are approximate.", "A shell's centre is the mean energy of the middle 80% of its filled states, over all its element's atoms, and its marks are the means around their 10% and 90% points. Its count includes its share of the bonds, so a formally empty shell has one too.", "Energies are from the Fermi level, and states are counted down to −17 eV. A shell may have gaps between its marks, so its centre is a mean and needn't be a level. Weight in a distant band can pull a mark far out, and the centre too.", "Densities of states are of both spins, and are converged to about 5%, except beside narrow peaks and in dips. Those at the Fermi level are averaged over about 0.1 eV, so beside a steep edge they take in its tail.", "These states are calculated without spin–orbit coupling, which would split In 5p."], "caution": "Some of these results are doubtful; see the notes after them.", "values": {"filled_shells": {"In 5s": {"electrons_per_atom": 1.7, "centre_eV": -5.87, "lower_mark_eV": -7.7, "upper_mark_eV": -2.0}, "In 5p": {"electrons_per_atom": 3.7, "centre_eV": -2.85, "lower_mark_eV": -5.2, "upper_mark_eV": -1.0}}, "states_at_the_fermi_level_per_eV_per_atom": 0.46, "mean_states_per_eV_per_atom_in_ranges_from_the_fermi_level": {"−1.5 to 0 eV": 0.33, "−0.3 to 0 eV": 0.36, "0 to 0.3 eV": 0.48, "0 to 1.5 eV": 0.45}, "shares_at_the_fermi_level_percent": {"In 5p": 10, "In 5s": 6, "the rest": 84}, "states_at_the_fermi_level_per_eV_per_atom_of_its_element": {"In 5s": 0.16, "In 5p": 0.29}}, "structure": {"cell": {"a": 5.503, "c": 5.141}, "sites": [["Mg", "2c", "1/3", "2/3", 0], ["Mg", "3g", 0.3316, 0, 0.5], ["In", "1a", 0, 0, 0]], "relaxed_in": "r²SCAN", "starting_structure": "a calculated one from the Open Quantum Materials Database"}, "ground_state": {"method": "r²SCAN", "program": "our DFT code", "energy_above_hull_meV_per_atom": 17, "magnetic_order": "none"}, "notes_on_the_results": {"notes": ["Within 1.5 eV of the Fermi level the density of states, per eV and atom and averaged over about 0.1 eV, is highest (0.52) at +0.05 eV. Within 1.5 eV of the Fermi level it is lowest (0.23) at −0.35 eV.", "The rest of the states lies in shells that aren't named, such as most elements' outer s, or in no orbital, as between the atoms. At the Fermi level it is so large that the named shells are a poor description. Most metals' empty p shells aren't projected on, so their neighbours' counts and shares take in part of that weight."]}, "run_times": {"this_property": ["Our DFT code, r²SCAN single point with density of states (6 atoms, 448 k-points, 2,548-point k-mesh for the density of states): 64 s on 4 vCPUs (Intel Xeon)."]}}